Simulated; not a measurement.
{"material": "amorphous As₃₃Ge₃₂Se₃₅", "nominal_atomic_percent": {"As": 33.0, "Ge": 32.0, "Se": 35.0}, "how_its_cells_were_made": "A learned potential (a NEP) cooled 6 melts of about 100 atoms (starting temperature 1200 K) at 0.7 K/ps, under 0.3 GPa, and another, PET-MAD, annealed them. VASP, in r²SCAN+rVV10 without spin, then relaxed each glass's atoms and volume at 0 K. The melts were cooled under a load, which was chosen to bring six trial glasses near their measured densities. So fast a quench leaves more disorder than a real glass has, and the composition may really crystallise or unmix.", "cell": "Number 6 of 6. One cell's values scatter about the glass's.", "atoms_in_the_cell": {"As": 34, "Ge": 33, "Se": 36}, "structure": {"method": "A learned potential's quench, last relaxed in r²SCAN+rVV10 by our DFT code.", "cubic_cell_side_angstrom": 13.889, "positions_angstrom": {"As": [[10.63, 6.32, 10.33], [0.49, 5.29, 11.65], [5.39, 8.43, 8.02], [1.78, 10.14, 11.64], [9.11, 7.11, 8.55], [9.16, 8.2, 1.38], [0.03, 11.05, 1.11], [6.33, 1.12, 12.57], [7.68, 13.04, 13.28], [6.57, 11.25, 5.49], [3.49, 9.7, 7.06], [8.06, 2.24, 11.05], [7.4, 9.46, 6.95], [0.84, 3.46, 9.95], [4.07, 11.62, 8.56], [4.61, 9.96, 4.83], [9.57, 10.57, 0.54], [3.13, 3.37, 7.36], [1.13, 13.67, 10.67], [7.85, 10.95, 8.85], [9.31, 3.31, 8.19], [12.71, 1.1, 8.42], [6.5, 4.72, 7.51], [3.25, 11.58, 3.53], [5.32, 6.57, 6.38], [1.05, 9.09, 13.83], [0.12, 10.57, 8.38], [3.48, 13.58, 4.92], [7.13, 4.58, 11.15], [12.54, 2.49, 10.43], [5.21, 4.15, 9.59], [12.15, 11.72, 9.62], [5.19, 3.17, 6.03], [2.5, 1.72, 10.31]], "Ge": [[11.83, 9.77, 0.95], [1.5, 13.74, 6.4], [11.21, 7.69, 7.06], [13.02, 10.99, 6.17], [9.62, 3.77, 5.78], [7.78, 4.69, 2.57], [11.37, 4.29, 9.17], [10.05, 11.79, 8.15], [2.79, 5.68, 12.39], [4.79, 12.79, 1.91], [4.16, 6.93, 10.61], [10.12, 1.62, 1.65], [8.28, 13.8, 1.68], [13.15, 2.83, 6.74], [11.28, 9.62, 10.66], [3.11, 5.86, 7.08], [12.51, 0.42, 0.17], [5.05, 12.87, 6.68], [13.46, 4.21, 13.63], [2.61, 6.31, 0.95], [6.89, 10.68, 2.86], [1.46, 2.27, 5.93], [10.26, 4.14, 1.98], [8.93, 9.09, 10.02], [6.17, 1.81, 9.52], [3.76, 1.98, 3.03], [5.89, 4.39, 13.28], [1.35, 4.74, 3.67], [0.27, 8.06, 6.47], [1.72, 12.5, 8.54], [8.21, 6.71, 12.93], [10.27, 1.05, 8.2], [11.93, 4.96, 3.78]], "Se": [[10.47, 1.15, 13.16], [5.87, 11.59, 0.1], [2.22, 6.9, 9.02], [9.93, 6.01, 5.05], [2.64, 12.34, 12.08], [12.99, 12.18, 13.07], [3.34, 0.53, 1.05], [5.33, 13.81, 10.64], [11.96, 0.22, 2.44], [0.25, 5.77, 1.56], [13.33, 13.19, 5.33], [3.67, 4.97, 2.64], [9.23, 11.7, 2.66], [3.99, 9.26, 11.43], [2.05, 6.98, 5.25], [1.25, 2.08, 3.52], [12.45, 7.8, 9.54], [0.17, 9.59, 4.58], [6.0, 6.6, 0.21], [3.73, 3.52, 12.83], [7.63, 8.38, 3.17], [8.05, 2.81, 4.31], [6.3, 1.14, 7.12], [2.91, 8.68, 1.41], [6.85, 2.93, 0.99], [7.49, 8.79, 11.86], [10.74, 10.16, 6.24], [11.84, 8.54, 12.76], [6.46, 0.08, 3.2], [12.87, 5.06, 7.45], [9.72, 13.45, 6.43], [11.6, 2.59, 4.91], [0.45, 1.97, 13.78], [9.58, 13.69, 10.06], [11.13, 4.67, 13.67], [11.29, 8.06, 2.55]]}}, "density": {"method": "The volume that VASP's r²SCAN+rVV10 gave after the learned potential's quench.", "known_error": "It was about 4% under the measured density in 32 chalcogenide glasses and films.", "g_per_cm3": 4.83}, "thermal_conductivity": {"method": "Calculated by the harmonic theory of Allen and Feldman, in r²SCAN+rVV10 without spin, by our plane-wave PAW DFT code. That relaxed the cell's atoms again at its volume, to 0.003 eV/Å, and found its force constants by perturbation theory, at 300 eV and Γ. They were interpolated to 4×4×4 wavevectors. The long-ranged forces of the Born charges are left out in this cell, where the filled and empty levels at that k-point, which may be a defect's, lie within 0.5 eV, and the levels there are smeared by 0.05 eV. A mode's diffusivity sums its couplings to the others by the heat flux, and we gave that sum's delta function a Gaussian's standard deviation of 0.43 meV, which is four spacings of the lower half of the modes. The modes have Bose–Einstein statistics, and the structure is frozen at every temperature. Anharmonicity, the long free paths of sound waves, any electrons' heat and a film's interfaces are left out.", "known_error": "It usually reads low, and it failed its check on changes. For about 35 chalcogenide glasses and films at room temperature, it gave a median of about 0.75 of the measured value, and 0.6 to 1.15 for eight in ten. Most bulk selenides read about 0.7, as did Ge₂Sb₂Te₅, the best-measured film, while one laboratory's films and two Te-rich glasses mostly read high. It followed the changes among bulk Ge–Ga–Se glasses, but among like tellurides it did worse than assuming none. Other temperatures are unchecked, and many such glasses soften or crystallise below 600 K.", "at_300_k_w_per_m_k": 0.18, "along_x_y_and_z_at_300_k_w_per_m_k": [0.17, 0.215, 0.155], "by_temperature_w_per_m_k": {"100 K": 0.161, "150 K": 0.172, "200 K": 0.177, "250 K": 0.179, "300 K": 0.18, "400 K": 0.182, "500 K": 0.182, "600 K": 0.182}}, "run_times": ["r²SCAN+rVV10 relaxation, perturbation theory and Allen–Feldman sums in our DFT code (103 atoms): 976 s on 16 vCPUs (AMD EPYC)."]}